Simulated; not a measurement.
{"formula": "LaSbS2Br2", "space_group": "P2_1/c", "property": "relaxed structure and ground state", "method": {"name": "PBEsol", "program": "dft", "in_general": "The crystal is relaxed with density functional theory in a plane-wave PAW code, using PBEsol, a GGA functional, with spin. DFT starts from a learned potential's guess (PET-MAD or PET-OMat) where that lies near the starting structure, and from the starting structure too where the guess goes far. A few collinear magnetic orders are tried wherever a moment survives, and the relaxation keeps the starting symmetry unless such an order lowers it. All this is at 0 K, for perfectly ordered crystals, without zero-point energy, spin–orbit coupling, a Hubbard U or long-range dispersion forces."}, "structure": {"cell": {"a": 8.713, "b": 9.164, "c": 16.928, "beta": 104.43}, "sites": [["La", "4e", 0.1116, 0.121, 0.2346], ["La", "4e", 0.3768, 0.61, 0.2575], ["Sb", "4e", 0.227, 0.6563, 0.9445], ["Sb", "4e", 0.2359, 0.0472, 0.9634], ["S", "4e", 0.0261, 0.6498, 0.45], ["S", "4e", 0.1592, 0.6797, 0.7975], ["S", "4e", 0.1643, 0.0813, 0.8153], ["S", "4e", 0.4288, 0.6472, 0.4471], ["Br", "4e", 0.0527, 0.6007, 0.1252], ["Br", "4e", 0.3369, 0.5778, 0.655], ["Br", "4e", 0.3433, 0.1915, 0.6667], ["Br", "4e", 0.422, 0.1064, 0.3693]], "relaxed_in": "PBEsol", "starting_structure": "a measured one from the Crystallography Open Database", "before_relaxation": {"space_group": "P2_1/c", "cell": {"a": 8.785, "b": 9.236, "c": 17.372, "beta": 104.09}, "sites": [["La", "4e", 0.1139, 0.1351, 0.2366], ["La", "4e", 0.3776, 0.6301, 0.2555], ["Sb", "4e", 0.2269, 0.6602, 0.946], ["Sb", "4e", 0.2304, 0.0446, 0.9536], ["S", "4e", 0.027, 0.6493, 0.4481], ["S", "4e", 0.1606, 0.666, 0.804], ["S", "4e", 0.1632, 0.0655, 0.8117], ["S", "4e", 0.4266, 0.6484, 0.448], ["Br", "4e", 0.0549, 0.6247, 0.1274], ["Br", "4e", 0.3385, 0.5607, 0.6593], ["Br", "4e", 0.3421, 0.1756, 0.6652], ["Br", "4e", 0.4224, 0.1276, 0.3679]]}}, "values": {"volume_Å3_per_atom": 27.27, "density_g_per_cm3": 4.92, "formation_energy_eV_per_atom": -1.337, "band_gap_eV": 2.04, "least_direct_gap_eV": 2.06, "magnetic_order": "none"}, "measured": ["Measured at an unlisted temperature: a = 8.785 Å, b = 9.236 Å, c = 17.372 Å and β = 104.09° (Gout et al., Journal of Solid State Chemistry 158, 218, 2001; COD 1526152). The relaxed volume is 4.2% smaller. In the measured cell, the relaxed fractional coordinates put every atom within 0.23 Å of its measured place."], "notes_on_the_results": {"notes": ["Relaxed LaSbS₂Br₂: space group P2_1/c, 48 atoms in the primitive cell, 27.27 Å³ per atom, 4.92 g/cm³", "Neighbours: La1 has 5 S at 2.93 to 3.07 Å and 4 Br (1 at 3.07, 2 at 3.08 and 1 at 3.21 Å). La2 has 3 S (1 at 2.89, 1 at 2.90 and 1 at 3.15 Å) and 6 Br at 3.06 to 3.32 Å. Sb1 has 3 S (1 at 2.42 and 2 at 2.51 Å) and 2 Br at 3.37 and 3.38 Å [SbS₃ trigonal pyramid; 2 more Br at 3.77 to 3.83 Å]. Sb2 has 5 S (3 at 2.45 to 2.54 and 2 at 3.08 to 3.15 Å) and 1 Br at 3.34 Å [SbS₃ trigonal pyramid]. S1 has 3 Sb (1 at 2.51, 1 at 2.54 and 1 at 3.15 Å, the nearest two 91° apart) and 1 La at 3.07 Å. S2 and S3 have 1 Sb at 2.42 to 2.45 Å and 3 La at 2.89 to 3.03 Å. S4 has 3 Sb (2 at 2.51 and 1 at 3.08 Å, the nearest two 91° apart) and 1 La at 3.15 Å. Br1 and Br4 have 2 La at 3.07 to 3.14 Å and 1 Sb at 3.37 to 3.38 Å. Br2 has 3 La (1 at 3.09, 1 at 3.21 and 1 at 3.32 Å) and 1 Sb at 3.34 Å. Br3 has 3 La (1 at 3.06, 1 at 3.08 and 1 at 3.14 Å). The shortest Sb–Sb distance is 3.59 Å.", "The strongest bonds, judged by their lengths, began as layers and now form a three-dimensional network. A bond that joins them, Sb–Br, has shortened from 3.60 to 3.34 Å.", "Formation energy: −1.337 eV per atom, from double hcp La (space group P6_3/mmc), rhombohedral Sb (space group R-3m), orthorhombic S₈ (space group Fddd) and solid Br₂ (space group Cmce).", "Magnetism: no moments survive from a start with parallel spins.", "Band gap (PBEsol): 2.04 eV, indirect, from a point near k = (0.45, 0.08, −0.65) to a point near k = (0.31, 0, −0.58). At their nearest, the two edges' k-points lie 0.11 Å⁻¹ apart. The least direct gap is 2.06 eV, at a point near k = (0.39, 0, −0.61). Here k is in the reciprocal axes of the conventional cell."]}, "run_times": {"this_calculation": ["The learned potential PET-MAD, first guess at the structure, which DFT may not use (48 atoms): 16 s on 4 vCPUs (AMD EPYC).", "PBEsol single point (48 atoms, 12 k-points, spin-polarised): 88 s on 16 vCPUs (Intel Xeon).", "PBEsol relaxation, 2 runs (48 atoms): 23 s (36 k-points, 2 steps) and 43 s (12 k-points, 9 steps) on 16 vCPUs.", "PBEsol single point with band energies, 3 runs (48 atoms, 12 k-points): from 36 s (bands at 42 k-points) to 2.0 min (bands at 38 k-points) on 16 vCPUs, summing to 3.2 min.", "Together these used 93 vCPU-minutes."]}}